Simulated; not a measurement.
{"formula": "BiIrS", "space_group": "P2_13", "property": "band gap under pressure", "method": {"name": "r²SCAN, from cells of slightly less and more volume with the shape and atoms relaxed, at 0 K", "program": "dft", "known_error": "In our tests of r²SCAN on nine mostly stiff crystals without moments, the gap's dE/d ln V was on average 1.0 eV from the measured one and its dE/dP 7 meV per GPa, though a soft crystal's error per GPa can be many times that."}, "notes": ["The slopes leave out spin–orbit coupling, which can change them.", "The remaining notes are on the crystal's structure and ground state.", "Without spin–orbit coupling, the gap in r²SCAN of a compound of Pb, Bi or Po can be far wider than the real one, as it is in PbTe and Bi₂Te₃.", "With spin–orbit coupling a gap in r²SCAN is usually too narrow, so it needn't be nearer the real one than the gap without."], "caution": "Some of these results are doubtful; see the notes after them.", "values": {"gap_slope_with_pressure_meV_per_GPa": 14.7, "gap_slope_with_log_volume_eV": -2.02, "least_direct_gap_slope_with_log_volume_eV": -0.88, "hydrostatic_bulk_modulus_GPa": 137}, "structure": {"cell": {"a": 6.185}, "sites": [["Bi", "4a", 0.3713, 0.3713, 0.3713], ["Ir", "4a", 0.0217, 0.0217, 0.0217], ["S", "4a", 0.6176, 0.6176, 0.6176]], "relaxed_in": "r²SCAN", "starting_structure": "a calculated one from the Materials Project"}, "ground_state": {"method": "r²SCAN", "program": "dft", "energy_above_hull_meV_per_atom": 0, "band_gap_eV": 0.96, "band_gap_with_spin_orbit_eV": 0.78, "magnetic_order": "none"}, "notes_on_the_results": {"notes": ["With 2% less and more volume (steps of 0.02 in ln V), and the shape and atoms relaxed, the pressure changes by +2.89 and −2.61 GPa, which is a bulk modulus of 137 GPa.", "The r²SCAN gap changes by +42 meV when squeezed and by −39 meV when stretched, so dE/d ln V is −2.02 eV and dE/dP is 14.7 meV per GPa.", "The least direct gap changes by +18 meV when squeezed and by −17 meV when stretched, so its dE/d ln V is −0.88 eV and its dE/dP is 6.4 meV per GPa.", "A slope of under 1 eV in the volume is within the method's error, so even its sign is unsure."]}, "run_times": {"this_property": ["r²SCAN relaxation in a fixed cell, 3 runs (12 atoms, 250 k-points): from 14 s (3 steps) to 37 s (4 steps) on 16 vCPUs, summing to 77 s.", "r²SCAN single point with band energies, 3 runs (12 atoms, bands at 34 k-points): from 15 s (54 k-points) to 18 s (5×5×5 k-mesh) on 4 vCPUs (AMD EPYC), summing to 49 s.", "Together these used 24 vCPU-minutes."]}}